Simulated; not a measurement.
{"material": "amorphous Ga₀.₆Nb₀.₄O₁.₉ on 4H-SiC", "family": "amorphous insulators on GaN and silicon carbide", "design": {"channel": "4H-SiC", "host": "Ga", "guest": "Nb", "share": 0.4, "nitrogen": 0}, "what": "one periodic stack of amorphous Ga₀.₆Nb₀.₄O₁.₉ and 4H-SiC(0001), with two interfaces", "formula": "Ga22Nb14C120H24O80Si120", "method": "Quenched from the melt with the learned potential PET-MAD, and partly relaxed in r²SCAN with the channel's inner planes held. The barriers use this stack's line-up, HSE06 edges for the channel, and dielectric-dependent PBE0 edges for the vibrating glass. The channel is two mirrored halves, whose backs are capped with hydrogen and face each other across a gap.", "check_against_measurements": {"summary": "Barriers for holes were compared with 18 photoemission values from three groups, mostly of simple oxides on GaN. A change of insulator within one group's values was 0.63 eV off, against 1.03 eV for predicting no change, but among the metal oxides alone it was hardly better than predicting no change. Barriers for electrons failed the same check (1.6 eV off, no better than no change), and oxynitrides, the interface's own dipole and the other properties are unchecked.", "properties": {"barrier for holes": {"bar": "missed, with an error in a change of 0.63 eV, where 0.5 was allowed and predicting no change gives 1.03", "least_change_taken_as_resolved": "0.65 eV"}}, "failed": {"barrier for electrons": "an error in a change of 1.63 eV, against a bar of 0.50 and 1.60 for predicting no change"}}, "known_limit": "Against 12 measured cases on GaN and SiC, ten of this method's conduction edges were within about 0.8 eV, as often high as low. MgO's was about 3 eV too low, and that of an oxide of Al and Ti 1.5 eV too high. So a change in the barrier for electrons between insulators was no better than predicting none.", "caveats": ["By our own rule, a cell is partly crystallised if its cations' strongest Bragg peak is over half a perfect crystal's. Glassy ones have 0.15 to 0.4 of it, and some lie between.", "The hybrid's gaps of these glasses can miss those of real films by about 2 eV either way. Silica's is 9.9 eV against a measured 8.9 (Afanas'ev and Stesmans, 2000), and MgO's barriers on GaN are 2.3 eV for holes and 0.1 for electrons, against a measured 1.2 and 2.8 (Supardan and colleagues, 2019)."], "quench_ps": 14.1, "partly_crystallised": false, "strongest_bragg_peak_of_the_cations": 0.237, "barriers_ev": {"electrons": -0.029, "holes": 2.567}, "r2scan_gap_at_one_k_point_ev": 1.448, "largest_force_left_ev_angstrom": 0.182, "structure_from_learned_potential": {"lattice_angstrom": [[9.228, 5.328, 0.0], [-9.228, 5.328, 0.0], [0.0, 0.0, 46.546]], "sites_fractional": [["Si", 0.9993, 0.4975, 0.5883], ["Si", 0.1673, 0.8321, 0.5877], ["Si", 0.0034, 0.9988, 0.5893], ["Si", 0.1703, 0.3343, 0.5889], ["Si", 0.3352, 0.6721, 0.5916], ["Si", 0.3314, 0.1632, 0.5875], ["Si", 0.5014, 0.4979, 0.5899], ["Si", 0.6653, 0.8301, 0.5901], ["Si", 0.5021, 0.002, 0.5884], ["Si", 0.6684, 0.3312, 0.5879], ["Si", 0.8362, 0.6665, 0.5885], ["Si", 0.8333, 0.1661, 0.5883], ["C", 0.167, 0.6645, 0.5759], ["C", 0.3336, 0.9989, 0.5743], ["C", 0.1672, 0.1673, 0.5749], ["C", 0.336, 0.5038, 0.577], ["C", 0.5016, 0.8334, 0.5759], ["C", 0.5004, 0.3314, 0.5753], ["C", 0.6671, 0.6655, 0.576], ["C", 0.8336, 0.9978, 0.5769], ["C", 0.6687, 0.1665, 0.5745], ["C", 0.8339, 0.4985, 0.5749], ["C", 0.0016, 0.8331, 0.5746], ["C", 0.0021, 0.3319, 0.5754], ["Si", 0.167, 0.6662, 0.5351], ["Si", 0.3333, 0.9998, 0.5344], ["Si", 0.1666, 0.1668, 0.5346], ["Si", 0.334, 0.5013, 0.5356], ["Si", 0.5001, 0.8328, 0.5352], ["Si", 0.5, 0.3331, 0.5347], ["Si", 0.6663, 0.6665, 0.5352], ["Si", 0.8329, 0.9992, 0.5354], ["Si", 0.6668, 0.1665, 0.5344], ["Si", 0.8334, 0.4998, 0.5345], ["Si", 0.0003, 0.8334, 0.5346], ["Si", 0.0005, 0.3331, 0.5347], ["C", 0.1667, 0.5, 0.5213], ["C", 0.3333, 0.8333, 0.5213], ["C", 0.1667, 1.0, 0.5213], ["C", 0.3333, 0.3333, 0.5213], ["C", 0.5, 0.6667, 0.5213], ["C", 0.5, 0.1667, 0.5213], ["C", 0.6667, 0.5, 0.5213], ["C", 0.8333, 0.8333, 0.5213], ["C", 0.6667, 1.0, 0.5213], ["C", 0.8333, 0.3333, 0.5213], ["C", 0.0, 0.6667, 0.5213], ["C", 0.0, 0.1667, 0.5213], ["Si", 0.1667, 0.5, 0.4806], ["Si", 0.3333, 0.8333, 0.4806], ["Si", 0.1667, 1.0, 0.4806], ["Si", 0.3333, 0.3333, 0.4806], ["Si", 0.5, 0.6667, 0.4806], ["Si", 0.5, 0.1667, 0.4806], ["Si", 0.6667, 0.5, 0.4806], ["Si", 0.8333, 0.8333, 0.4806], ["Si", 0.6667, 1.0, 0.4806], ["Si", 0.8333, 0.3333, 0.4806], ["Si", 0.0, 0.6667, 0.4806], ["Si", 0.0, 0.1667, 0.4806], ["C", 0.1667, 0.6667, 0.467], ["C", 0.3333, 0.0, 0.467], ["C", 0.1667, 0.1667, 0.467], ["C", 0.3333, 0.5, 0.467], ["C", 0.5, 0.8333, 0.467], ["C", 0.5, 0.3333, 0.467], ["C", 0.6667, 0.6667, 0.467], ["C", 0.8333, 0.0, 0.467], ["C", 0.6667, 0.1667, 0.467], ["C", 0.8333, 0.5, 0.467], ["C", 0.0, 0.8333, 0.467], ["C", 0.0, 0.3333, 0.467], ["Si", 0.1667, 0.6667, 0.4265], ["Si", 0.3333, 0.0, 0.4265], ["Si", 0.1667, 0.1667, 0.4265], ["Si", 0.3333, 0.5, 0.4265], ["Si", 0.5, 0.8333, 0.4265], ["Si", 0.5, 0.3333, 0.4265], ["Si", 0.6667, 0.6667, 0.4265], ["Si", 0.8333, 0.0, 0.4265], ["Si", 0.6667, 0.1667, 0.4265], ["Si", 0.8333, 0.5, 0.4265], ["Si", 0.0, 0.8333, 0.4265], ["Si", 0.0, 0.3333, 0.4265], ["C", 1.0, 0.5, 0.4131], ["C", 0.1667, 0.8333, 0.4131], ["C", 0.0, 0.0, 0.4131], ["C", 0.1667, 0.3333, 0.4131], ["C", 0.3333, 0.6667, 0.4131], ["C", 0.3333, 0.1667, 0.4131], ["C", 0.5, 0.5, 0.4131], ["C", 0.6667, 0.8333, 0.4131], ["C", 0.5, 1.0, 0.4131], ["C", 0.6667, 0.3333, 0.4131], ["C", 0.8333, 0.6667, 0.4131], ["C", 0.8333, 0.1667, 0.4131], ["Si", 1.0, 0.5, 0.3724], ["Si", 0.1667, 0.8333, 0.3724], ["Si", 0.0, 0.0, 0.3724], ["Si", 0.1667, 0.3333, 0.3724], ["Si", 0.3333, 0.6667, 0.3724], ["Si", 0.3333, 0.1667, 0.3724], ["Si", 0.5, 0.5, 0.3724], ["Si", 0.6667, 0.8333, 0.3724], ["Si", 0.5, 1.0, 0.3724], ["Si", 0.6667, 0.3333, 0.3724], ["Si", 0.8333, 0.6667, 0.3724], ["Si", 0.8333, 0.1667, 0.3724], ["C", 0.1667, 0.6667, 0.3588], ["C", 0.3333, 0.0, 0.3588], ["C", 0.1667, 0.1667, 0.3588], ["C", 0.3333, 0.5, 0.3588], ["C", 0.5, 0.8333, 0.3588], ["C", 0.5, 0.3333, 0.3588], ["C", 0.6667, 0.6667, 0.3588], ["C", 0.8333, 0.0, 0.3588], ["C", 0.6667, 0.1667, 0.3588], ["C", 0.8333, 0.5, 0.3588], ["C", 0.0, 0.8333, 0.3588], ["C", 0.0, 0.3333, 0.3588], ["H", 0.1667, 0.6667, 0.3358], ["H", 0.3333, 0.0, 0.3358], ["H", 0.1667, 0.1667, 0.3358], ["H", 0.3333, 0.5, 0.3358], ["H", 0.5, 0.8333, 0.3358], ["H", 0.5, 0.3333, 0.3358], ["H", 0.6667, 0.6667, 0.3358], ["H", 0.8333, 0.0, 0.3358], ["H", 0.6667, 0.1667, 0.3358], ["H", 0.8333, 0.5, 0.3358], ["H", 0.0, 0.8333, 0.3358], ["H", 0.0, 0.3333, 0.3358], ["Si", 0.0018, 0.5039, 0.0011], ["Si", 0.1706, 0.8364, 0.0005], ["Si", 0.0011, 0.0054, 0.0009], ["Si", 0.17, 0.3392, 0.9997], ["Si", 0.3382, 0.6737, 0.9995], ["Si", 0.3371, 0.1734, 0.9984], ["Si", 0.5043, 0.5107, 0.9974], ["Si", 0.6703, 0.84, 0.9992], ["Si", 0.4987, 0.0016, 0.9997], ["Si", 0.6646, 0.3379, 0.9989], ["Si", 0.8345, 0.6728, 0.0013], ["Si", 0.8335, 0.1766, 0.0001], ["C", 0.169, 0.669, 0.0139], ["C", 0.335, 0.0051, 0.0131], ["C", 0.169, 0.1709, 0.0129], ["C", 0.3361, 0.5052, 0.0124], ["C", 0.5037, 0.8386, 0.0135], ["C", 0.5019, 0.3411, 0.0123], ["C", 0.6689, 0.673, 0.0135], ["C", 0.835, 0.0083, 0.0133], ["C", 0.6653, 0.1713, 0.0125], ["C", 0.8327, 0.503, 0.0132], ["C", 0.0026, 0.8387, 0.0137], ["C", 0.0018, 0.3377, 0.0139], ["Si", 0.1674, 0.6668, 0.0542], ["Si", 0.3337, 0.001, 0.0538], ["Si", 0.1673, 0.1673, 0.0538], ["Si", 0.3341, 0.5009, 0.0534], ["Si", 0.5007, 0.8341, 0.0539], ["Si", 0.5005, 0.335, 0.0533], ["Si", 0.6664, 0.6674, 0.0539], ["Si", 0.8334, 0.0015, 0.054], ["Si", 0.6662, 0.1673, 0.0538], ["Si", 0.8326, 0.5001, 0.054], ["Si", 0.0006, 0.8345, 0.0543], ["Si", 0.0005, 0.3339, 0.0542], ["C", 0.1667, 0.5, 0.0675], ["C", 0.3333, 0.8333, 0.0675], ["C", 0.1667, 1.0, 0.0675], ["C", 0.3333, 0.3333, 0.0675], ["C", 0.5, 0.6667, 0.0675], ["C", 0.5, 0.1667, 0.0675], ["C", 0.6667, 0.5, 0.0675], ["C", 0.8333, 0.8333, 0.0675], ["C", 0.6667, 1.0, 0.0675], ["C", 0.8333, 0.3333, 0.0675], ["C", 0.0, 0.6667, 0.0675], ["C", 0.0, 0.1667, 0.0675], ["Si", 0.1667, 0.5, 0.1082], ["Si", 0.3333, 0.8333, 0.1082], ["Si", 0.1667, 1.0, 0.1082], ["Si", 0.3333, 0.3333, 0.1082], ["Si", 0.5, 0.6667, 0.1082], ["Si", 0.5, 0.1667, 0.1082], ["Si", 0.6667, 0.5, 0.1082], ["Si", 0.8333, 0.8333, 0.1082], ["Si", 0.6667, 1.0, 0.1082], ["Si", 0.8333, 0.3333, 0.1082], ["Si", 0.0, 0.6667, 0.1082], ["Si", 0.0, 0.1667, 0.1082], ["C", 0.1667, 0.6667, 0.1217], ["C", 0.3333, 0.0, 0.1217], ["C", 0.1667, 0.1667, 0.1217], ["C", 0.3333, 0.5, 0.1217], ["C", 0.5, 0.8333, 0.1217], ["C", 0.5, 0.3333, 0.1217], ["C", 0.6667, 0.6667, 0.1217], ["C", 0.8333, 0.0, 0.1217], ["C", 0.6667, 0.1667, 0.1217], ["C", 0.8333, 0.5, 0.1217], ["C", 0.0, 0.8333, 0.1217], ["C", 0.0, 0.3333, 0.1217], ["Si", 0.1667, 0.6667, 0.1623], ["Si", 0.3333, 0.0, 0.1623], ["Si", 0.1667, 0.1667, 0.1623], ["Si", 0.3333, 0.5, 0.1623], ["Si", 0.5, 0.8333, 0.1623], ["Si", 0.5, 0.3333, 0.1623], ["Si", 0.6667, 0.6667, 0.1623], ["Si", 0.8333, 0.0, 0.1623], ["Si", 0.6667, 0.1667, 0.1623], ["Si", 0.8333, 0.5, 0.1623], ["Si", 0.0, 0.8333, 0.1623], ["Si", 0.0, 0.3333, 0.1623], ["C", 1.0, 0.5, 0.1757], ["C", 0.1667, 0.8333, 0.1757], ["C", 0.0, 0.0, 0.1757], ["C", 0.1667, 0.3333, 0.1757], ["C", 0.3333, 0.6667, 0.1757], ["C", 0.3333, 0.1667, 0.1757], ["C", 0.5, 0.5, 0.1757], ["C", 0.6667, 0.8333, 0.1757], ["C", 0.5, 1.0, 0.1757], ["C", 0.6667, 0.3333, 0.1757], ["C", 0.8333, 0.6667, 0.1757], ["C", 0.8333, 0.1667, 0.1757], ["Si", 1.0, 0.5, 0.2164], ["Si", 0.1667, 0.8333, 0.2164], ["Si", 0.0, 0.0, 0.2164], ["Si", 0.1667, 0.3333, 0.2164], ["Si", 0.3333, 0.6667, 0.2164], ["Si", 0.3333, 0.1667, 0.2164], ["Si", 0.5, 0.5, 0.2164], ["Si", 0.6667, 0.8333, 0.2164], ["Si", 0.5, 1.0, 0.2164], ["Si", 0.6667, 0.3333, 0.2164], ["Si", 0.8333, 0.6667, 0.2164], ["Si", 0.8333, 0.1667, 0.2164], ["C", 0.1667, 0.6667, 0.2299], ["C", 0.3333, 0.0, 0.2299], ["C", 0.1667, 0.1667, 0.2299], ["C", 0.3333, 0.5, 0.2299], ["C", 0.5, 0.8333, 0.2299], ["C", 0.5, 0.3333, 0.2299], ["C", 0.6667, 0.6667, 0.2299], ["C", 0.8333, 0.0, 0.2299], ["C", 0.6667, 0.1667, 0.2299], ["C", 0.8333, 0.5, 0.2299], ["C", 0.0, 0.8333, 0.2299], ["C", 0.0, 0.3333, 0.2299], ["H", 0.1667, 0.6667, 0.2529], ["H", 0.3333, 0.0, 0.2529], ["H", 0.1667, 0.1667, 0.2529], ["H", 0.3333, 0.5, 0.2529], ["H", 0.5, 0.8333, 0.2529], ["H", 0.5, 0.3333, 0.2529], ["H", 0.6667, 0.6667, 0.2529], ["H", 0.8333, 0.0, 0.2529], ["H", 0.6667, 0.1667, 0.2529], ["H", 0.8333, 0.5, 0.2529], ["H", 0.0, 0.8333, 0.2529], ["H", 0.0, 0.3333, 0.2529], ["O", 0.5406, 0.3191, 0.8082], ["Nb", 0.6423, 0.7956, 0.6667], ["Nb", 0.5364, 0.4653, 0.8453], ["O", 0.2228, 0.1841, 0.9012], ["Nb", 0.1694, 0.3115, 0.6648], ["O", 0.5032, 0.0095, 0.6228], ["O", 0.9856, 0.1595, 0.7876], ["O", 0.1721, 0.8213, 0.966], ["O", 0.4594, 0.0018, 0.7936], ["O", 0.5488, 0.693, 0.7076], ["O", 0.178, 0.3377, 0.6246], ["Ga", 0.6442, 0.3153, 0.696], ["O", 0.6634, 0.3336, 0.9624], ["O", 0.1177, 0.4036, 0.9005], ["Nb", 0.6829, 0.6247, 0.7219], ["Ga", 0.5288, 0.9106, 0.7737], ["Ga", 0.6313, 0.4825, 0.7857], ["O", 0.665, 0.3245, 0.6237], ["O", 0.4739, 0.285, 0.6774], ["Nb", 0.0583, 0.1501, 0.8851], ["O", 0.5046, 0.1315, 0.7162], ["O", 0.6835, 0.8449, 0.9643], ["O", 0.714, 0.198, 0.6806], ["O", 0.4124, 0.6558, 0.9128], ["O", 0.1811, 0.0159, 0.7208], ["Ga", 0.0987, 0.3491, 0.772], ["O", 0.3096, 0.4475, 0.6856], ["O", 0.3554, 0.6954, 0.9648], ["O", 0.7261, 0.7555, 0.9131], ["O", 0.8074, 0.9381, 0.68], ["O", 0.2292, 0.9696, 0.8676], ["Nb", 0.8597, 0.4809, 0.8781], ["O", 0.253, 0.7808, 0.912], ["Ga", 0.7758, 0.7807, 0.8726], ["O", 0.8009, 0.8935, 0.8381], ["O", 0.7719, 0.2928, 0.9028], ["O", 0.5149, 0.5246, 0.9629], ["O", 0.0065, 0.3269, 0.6734], ["O", 0.1778, 0.8383, 0.6229], ["O", 0.5697, 0.9523, 0.9091], ["Ga", 0.8383, 0.8396, 0.9447], ["O", 0.243, 0.6532, 0.7099], ["Nb", 0.2361, 0.5857, 0.8902], ["Ga", 0.0859, 0.4107, 0.8374], ["Ga", 0.0024, 0.183, 0.9497], ["O", 0.7121, 0.4691, 0.7195], ["O", 0.3591, 0.3027, 0.8542], ["O", 0.8448, 0.202, 0.9639], ["Nb", 0.3513, 0.603, 0.7279], ["O", 0.688, 0.4332, 0.8596], ["O", 0.8484, 0.6874, 0.9656], ["O", 0.5011, 0.4806, 0.6249], ["Nb", 0.4233, 0.8457, 0.9348], ["O", 0.3386, 0.6947, 0.6265], ["O", 0.9507, 0.082, 0.7279], ["Ga", 0.0098, 0.6836, 0.9473], ["O", 0.6588, 0.8184, 0.6262], ["O", 0.9805, 0.4756, 0.6235], ["O", 0.9995, 0.8325, 0.6738], ["O", 0.9061, 0.5403, 0.9196], ["Ga", 0.3637, 0.8644, 0.6447], ["O", 0.7555, 0.2127, 0.8052], ["Ga", 0.1488, 0.9725, 0.6451], ["Nb", 0.8414, 0.1048, 0.7565], ["O", 0.5133, 0.8789, 0.6749], ["O", 0.9196, 0.403, 0.8498], ["O", 0.0652, 0.4519, 0.7995], ["O", 0.4901, 0.9906, 0.9643], ["O", 0.5713, 0.5714, 0.8119], ["O", 0.4663, 0.1426, 0.9091], ["O", 0.8452, 0.6694, 0.6225], ["Nb", 0.8589, 0.3287, 0.6504], ["O", 0.8311, 0.1819, 0.6236], ["O", 0.9795, 0.9523, 0.8783], ["O", 0.9299, 0.1211, 0.9146], ["O", 0.8933, 0.6902, 0.8696], ["O", 0.652, 0.0038, 0.737], ["O", 0.1457, 0.1255, 0.6751], ["Ga", 0.5591, 0.1604, 0.8162], ["O", 0.2959, 0.9655, 0.668], ["O", 0.5162, 0.1363, 0.8553], ["O", 0.9899, 0.5047, 0.9656], ["O", 0.6941, 0.6437, 0.6758], ["Ga", 0.4833, 0.2784, 0.9368], ["O", 0.1608, 0.3329, 0.9647], ["Nb", 0.0864, 0.8196, 0.8868], ["O", 0.0257, 0.2136, 0.8454], ["Ga", 0.3733, 0.1619, 0.8765], ["O", 0.987, 0.0085, 0.9647], ["O", 0.2624, 0.5438, 0.8524], ["O", 0.5717, 0.5536, 0.7541], ["Ga", 0.4976, 0.3178, 0.6387], ["O", 0.2396, 0.4183, 0.7471], ["Ga", 0.5441, 0.5896, 0.9243], ["Nb", 0.0029, 0.9578, 0.7056], ["O", 0.8206, 0.4684, 0.6697], ["O", 0.524, 0.4216, 0.9111], ["Ga", 0.6154, 0.1185, 0.8872], ["O", 0.019, 0.0005, 0.6238], ["O", 0.3458, 0.1814, 0.9639], ["O", 0.7203, 0.9635, 0.787], ["O", 0.8164, 0.5227, 0.7803], ["Ga", 0.8273, 0.3595, 0.9415], ["Ga", 0.3421, 0.0993, 0.6964], ["Ga", 0.8587, 0.6511, 0.6598], ["O", 0.7293, 0.0818, 0.8569], ["Ga", 0.5889, 0.0286, 0.7015], ["O", 0.866, 0.7923, 0.7274], ["Ga", 0.8664, 0.3935, 0.7893], ["Nb", 0.8238, 0.0661, 0.8267], ["O", 0.4202, 0.7344, 0.7585], ["O", 0.3286, 0.1625, 0.6232], ["O", 0.0213, 0.8373, 0.923], ["O", 0.9075, 0.3058, 0.7538], ["O", 0.5863, 0.6283, 0.8676], ["O", 0.0865, 0.6371, 0.8756]]}, "structure_after_r2scan": {"lattice_angstrom": [[9.228, 5.328, 0.0], [-9.228, 5.328, 0.0], [0.0, 0.0, 46.546]], "sites_fractional": [["Si", 0.9959, 0.4947, 0.5887], ["Si", 0.1643, 0.8292, 0.5875], ["Si", 0.0007, 0.9965, 0.5893], ["Si", 0.1676, 0.3317, 0.5889], ["Si", 0.3326, 0.669, 0.5915], ["Si", 0.3283, 0.1602, 0.5875], ["Si", 0.4992, 0.4957, 0.5898], ["Si", 0.6629, 0.8276, 0.5902], ["Si", 0.499, 0.9989, 0.5886], ["Si", 0.6651, 0.3284, 0.5878], ["Si", 0.8336, 0.6642, 0.5886], ["Si", 0.8299, 0.1629, 0.5879], ["C", 0.164, 0.6615, 0.5761], ["C", 0.3312, 0.9963, 0.5744], ["C", 0.1646, 0.165, 0.575], ["C", 0.3338, 0.5012, 0.5771], ["C", 0.4995, 0.8313, 0.576], ["C", 0.4979, 0.329, 0.5753], ["C", 0.6651, 0.6635, 0.5762], ["C", 0.8312, 0.9955, 0.5769], ["C", 0.6655, 0.1639, 0.5746], ["C", 0.8313, 0.4963, 0.5751], ["C", 0.9989, 0.8308, 0.5748], ["C", 0.9996, 0.3299, 0.5757], ["Si", 0.1662, 0.6654, 0.5351], ["Si", 0.333, 0.9994, 0.5344], ["Si", 0.1662, 0.1664, 0.5346], ["Si", 0.3337, 0.5009, 0.5355], ["Si", 0.4999, 0.8325, 0.5352], ["Si", 0.4997, 0.3326, 0.5347], ["Si", 0.666, 0.6662, 0.5352], ["Si", 0.8326, 0.9987, 0.5353], ["Si", 0.6662, 0.166, 0.5344], ["Si", 0.833, 0.4994, 0.5346], ["Si", 0.9999, 0.8331, 0.5346], ["Si", 0.0001, 0.3328, 0.5348], ["C", 0.1667, 0.5, 0.5213], ["C", 0.3333, 0.8333, 0.5213], ["C", 0.1667, 1.0, 0.5213], ["C", 0.3333, 0.3333, 0.5213], ["C", 0.5, 0.6667, 0.5213], ["C", 0.5, 0.1667, 0.5213], ["C", 0.6667, 0.5, 0.5213], ["C", 0.8333, 0.8333, 0.5213], ["C", 0.6667, 1.0, 0.5213], ["C", 0.8333, 0.3333, 0.5213], ["C", 0.0, 0.6667, 0.5213], ["C", 0.0, 0.1667, 0.5213], ["Si", 0.1667, 0.5, 0.4806], ["Si", 0.3333, 0.8333, 0.4806], ["Si", 0.1667, 1.0, 0.4806], ["Si", 0.3333, 0.3333, 0.4806], ["Si", 0.5, 0.6667, 0.4806], ["Si", 0.5, 0.1667, 0.4806], ["Si", 0.6667, 0.5, 0.4806], ["Si", 0.8333, 0.8333, 0.4806], ["Si", 0.6667, 1.0, 0.4806], ["Si", 0.8333, 0.3333, 0.4806], ["Si", 0.0, 0.6667, 0.4806], ["Si", 0.0, 0.1667, 0.4806], ["C", 0.1667, 0.6667, 0.467], ["C", 0.3333, 0.0, 0.467], ["C", 0.1667, 0.1667, 0.467], ["C", 0.3333, 0.5, 0.467], ["C", 0.5, 0.8333, 0.467], ["C", 0.5, 0.3333, 0.467], ["C", 0.6667, 0.6667, 0.467], ["C", 0.8333, 0.0, 0.467], ["C", 0.6667, 0.1667, 0.467], ["C", 0.8333, 0.5, 0.467], ["C", 0.0, 0.8333, 0.467], ["C", 0.0, 0.3333, 0.467], ["Si", 0.1667, 0.6667, 0.4265], ["Si", 0.3333, 0.0, 0.4265], ["Si", 0.1667, 0.1667, 0.4265], ["Si", 0.3333, 0.5, 0.4265], ["Si", 0.5, 0.8333, 0.4265], ["Si", 0.5, 0.3333, 0.4265], ["Si", 0.6667, 0.6667, 0.4265], ["Si", 0.8333, 0.0, 0.4265], ["Si", 0.6667, 0.1667, 0.4265], ["Si", 0.8333, 0.5, 0.4265], ["Si", 0.0, 0.8333, 0.4265], ["Si", 0.0, 0.3333, 0.4265], ["C", 1.0, 0.5, 0.4131], ["C", 0.1667, 0.8333, 0.4131], ["C", 0.0, 0.0, 0.4131], ["C", 0.1667, 0.3333, 0.4131], ["C", 0.3333, 0.6667, 0.4131], ["C", 0.3333, 0.1667, 0.4131], ["C", 0.5, 0.5, 0.4131], ["C", 0.6667, 0.8333, 0.4131], ["C", 0.5, 1.0, 0.4131], ["C", 0.6667, 0.3333, 0.4131], ["C", 0.8333, 0.6667, 0.4131], ["C", 0.8333, 0.1667, 0.4131], ["Si", 1.0, 0.5, 0.3724], ["Si", 0.1667, 0.8333, 0.3724], ["Si", 0.0, 0.0, 0.3724], ["Si", 0.1667, 0.3333, 0.3724], ["Si", 0.3333, 0.6667, 0.3724], ["Si", 0.3333, 0.1667, 0.3724], ["Si", 0.5, 0.5, 0.3724], ["Si", 0.6667, 0.8333, 0.3724], ["Si", 0.5, 1.0, 0.3724], ["Si", 0.6667, 0.3333, 0.3724], ["Si", 0.8333, 0.6667, 0.3724], ["Si", 0.8333, 0.1667, 0.3724], ["C", 0.1667, 0.6667, 0.3588], ["C", 0.3333, 0.0, 0.3588], ["C", 0.1667, 0.1667, 0.3588], ["C", 0.3333, 0.5, 0.3588], ["C", 0.5, 0.8333, 0.3588], ["C", 0.5, 0.3333, 0.3588], ["C", 0.6667, 0.6667, 0.3588], ["C", 0.8333, 0.0, 0.3588], ["C", 0.6667, 0.1667, 0.3588], ["C", 0.8333, 0.5, 0.3588], ["C", 0.0, 0.8333, 0.3588], ["C", 0.0, 0.3333, 0.3588], ["H", 0.1667, 0.6667, 0.3358], ["H", 0.3333, 0.0, 0.3358], ["H", 0.1667, 0.1667, 0.3358], ["H", 0.3333, 0.5, 0.3358], ["H", 0.5, 0.8333, 0.3358], ["H", 0.5, 0.3333, 0.3358], ["H", 0.6667, 0.6667, 0.3358], ["H", 0.8333, 0.0, 0.3358], ["H", 0.6667, 0.1667, 0.3358], ["H", 0.8333, 0.5, 0.3358], ["H", 0.0, 0.8333, 0.3358], ["H", 0.0, 0.3333, 0.3358], ["Si", 1.0, 0.5008, 0.0012], ["Si", 0.1701, 0.8358, 0.0002], ["Si", 0.0008, 0.0037, 0.0001], ["Si", 0.1679, 0.3343, 0.9996], ["Si", 0.3369, 0.6717, 0.9997], ["Si", 0.334, 0.1695, 0.9995], ["Si", 0.5033, 0.5059, 0.9975], ["Si", 0.6708, 0.8373, 0.9991], ["Si", 0.4991, 0.0014, 0.0011], ["Si", 0.6629, 0.3333, 0.9995], ["Si", 0.8334, 0.6706, 0.0006], ["Si", 0.8345, 0.1722, 0.0001], ["C", 0.168, 0.6677, 0.0134], ["C", 0.3337, 0.0024, 0.0138], ["C", 0.1677, 0.1682, 0.0135], ["C", 0.335, 0.5032, 0.0119], ["C", 0.5031, 0.8362, 0.0133], ["C", 0.5004, 0.3373, 0.0127], ["C", 0.6677, 0.6697, 0.0133], ["C", 0.8348, 0.0055, 0.0133], ["C", 0.6669, 0.169, 0.013], ["C", 0.8314, 0.5007, 0.013], ["C", 0.0025, 0.8367, 0.0131], ["C", 0.0012, 0.3357, 0.0137], ["Si", 0.1671, 0.6666, 0.0541], ["Si", 0.3328, 0.0002, 0.0541], ["Si", 0.1667, 0.1667, 0.0539], ["Si", 0.3338, 0.5005, 0.0533], ["Si", 0.5007, 0.8335, 0.0539], ["Si", 0.5002, 0.3344, 0.0535], ["Si", 0.6665, 0.6668, 0.0537], ["Si", 0.8335, 0.0011, 0.0539], ["Si", 0.6667, 0.1669, 0.054], ["Si", 0.8321, 0.4998, 0.0539], ["Si", 0.0007, 0.8343, 0.0539], ["Si", 0.0003, 0.3334, 0.0542], ["C", 0.1667, 0.5, 0.0675], ["C", 0.3333, 0.8333, 0.0675], ["C", 0.1667, 1.0, 0.0675], ["C", 0.3333, 0.3333, 0.0675], ["C", 0.5, 0.6667, 0.0675], ["C", 0.5, 0.1667, 0.0675], ["C", 0.6667, 0.5, 0.0675], ["C", 0.8333, 0.8333, 0.0675], ["C", 0.6667, 1.0, 0.0675], ["C", 0.8333, 0.3333, 0.0675], ["C", 0.0, 0.6667, 0.0675], ["C", 0.0, 0.1667, 0.0675], ["Si", 0.1667, 0.5, 0.1082], ["Si", 0.3333, 0.8333, 0.1082], ["Si", 0.1667, 1.0, 0.1082], ["Si", 0.3333, 0.3333, 0.1082], ["Si", 0.5, 0.6667, 0.1082], ["Si", 0.5, 0.1667, 0.1082], ["Si", 0.6667, 0.5, 0.1082], ["Si", 0.8333, 0.8333, 0.1082], ["Si", 0.6667, 1.0, 0.1082], ["Si", 0.8333, 0.3333, 0.1082], ["Si", 0.0, 0.6667, 0.1082], ["Si", 0.0, 0.1667, 0.1082], ["C", 0.1667, 0.6667, 0.1217], ["C", 0.3333, 0.0, 0.1217], ["C", 0.1667, 0.1667, 0.1217], ["C", 0.3333, 0.5, 0.1217], ["C", 0.5, 0.8333, 0.1217], ["C", 0.5, 0.3333, 0.1217], ["C", 0.6667, 0.6667, 0.1217], ["C", 0.8333, 0.0, 0.1217], ["C", 0.6667, 0.1667, 0.1217], ["C", 0.8333, 0.5, 0.1217], ["C", 0.0, 0.8333, 0.1217], ["C", 0.0, 0.3333, 0.1217], ["Si", 0.1667, 0.6667, 0.1623], ["Si", 0.3333, 0.0, 0.1623], ["Si", 0.1667, 0.1667, 0.1623], ["Si", 0.3333, 0.5, 0.1623], ["Si", 0.5, 0.8333, 0.1623], ["Si", 0.5, 0.3333, 0.1623], ["Si", 0.6667, 0.6667, 0.1623], ["Si", 0.8333, 0.0, 0.1623], ["Si", 0.6667, 0.1667, 0.1623], ["Si", 0.8333, 0.5, 0.1623], ["Si", 0.0, 0.8333, 0.1623], ["Si", 0.0, 0.3333, 0.1623], ["C", 1.0, 0.5, 0.1757], ["C", 0.1667, 0.8333, 0.1757], ["C", 0.0, 0.0, 0.1757], ["C", 0.1667, 0.3333, 0.1757], ["C", 0.3333, 0.6667, 0.1757], ["C", 0.3333, 0.1667, 0.1757], ["C", 0.5, 0.5, 0.1757], ["C", 0.6667, 0.8333, 0.1757], ["C", 0.5, 1.0, 0.1757], ["C", 0.6667, 0.3333, 0.1757], ["C", 0.8333, 0.6667, 0.1757], ["C", 0.8333, 0.1667, 0.1757], ["Si", 1.0, 0.5, 0.2164], ["Si", 0.1667, 0.8333, 0.2164], ["Si", 0.0, 0.0, 0.2164], ["Si", 0.1667, 0.3333, 0.2164], ["Si", 0.3333, 0.6667, 0.2164], ["Si", 0.3333, 0.1667, 0.2164], ["Si", 0.5, 0.5, 0.2164], ["Si", 0.6667, 0.8333, 0.2164], ["Si", 0.5, 1.0, 0.2164], ["Si", 0.6667, 0.3333, 0.2164], ["Si", 0.8333, 0.6667, 0.2164], ["Si", 0.8333, 0.1667, 0.2164], ["C", 0.1667, 0.6667, 0.2299], ["C", 0.3333, 0.0, 0.2299], ["C", 0.1667, 0.1667, 0.2299], ["C", 0.3333, 0.5, 0.2299], ["C", 0.5, 0.8333, 0.2299], ["C", 0.5, 0.3333, 0.2299], ["C", 0.6667, 0.6667, 0.2299], ["C", 0.8333, 0.0, 0.2299], ["C", 0.6667, 0.1667, 0.2299], ["C", 0.8333, 0.5, 0.2299], ["C", 0.0, 0.8333, 0.2299], ["C", 0.0, 0.3333, 0.2299], ["H", 0.1667, 0.6667, 0.2529], ["H", 0.3333, 0.0, 0.2529], ["H", 0.1667, 0.1667, 0.2529], ["H", 0.3333, 0.5, 0.2529], ["H", 0.5, 0.8333, 0.2529], ["H", 0.5, 0.3333, 0.2529], ["H", 0.6667, 0.6667, 0.2529], ["H", 0.8333, 0.0, 0.2529], ["H", 0.6667, 0.1667, 0.2529], ["H", 0.8333, 0.5, 0.2529], ["H", 0.0, 0.8333, 0.2529], ["H", 0.0, 0.3333, 0.2529], ["O", 0.5042, 0.2705, 0.809], ["Nb", 0.6272, 0.7823, 0.6664], ["Nb", 0.4943, 0.4078, 0.8473], ["O", 0.1874, 0.1293, 0.902], ["Nb", 0.1516, 0.2946, 0.6642], ["O", 0.4975, 0.004, 0.6232], ["O", 0.9571, 0.1241, 0.7887], ["O", 0.1752, 0.821, 0.9647], ["O", 0.428, 0.9502, 0.7974], ["O", 0.5223, 0.6648, 0.708], ["O", 0.1727, 0.333, 0.6247], ["Ga", 0.6312, 0.3042, 0.6955], ["O", 0.6556, 0.3172, 0.9632], ["O", 0.0454, 0.339, 0.9142], ["Nb", 0.6605, 0.6089, 0.7233], ["Ga", 0.4999, 0.8755, 0.7735], ["Ga", 0.5999, 0.4439, 0.7884], ["O", 0.6594, 0.319, 0.624], ["O", 0.4615, 0.2761, 0.677], ["Nb", 0.0192, 0.081, 0.8853], ["O", 0.4888, 0.1211, 0.716], ["O", 0.6842, 0.8421, 0.9646], ["O", 0.6995, 0.1852, 0.6805], ["O", 0.3595, 0.5603, 0.9137], ["O", 0.1643, 0.0023, 0.7207], ["Ga", 0.0703, 0.3192, 0.774], ["O", 0.2853, 0.4275, 0.6871], ["O", 0.3508, 0.7, 0.964], ["O", 0.7053, 0.7228, 0.9132], ["O", 0.7911, 0.9231, 0.6809], ["O", 0.2048, 0.9071, 0.8687], ["Nb", 0.8194, 0.4284, 0.8793], ["O", 0.1923, 0.7089, 0.9155], ["Ga", 0.7399, 0.7255, 0.8729], ["O", 0.7626, 0.8414, 0.8388], ["O", 0.7301, 0.2447, 0.9052], ["O", 0.5118, 0.5131, 0.9631], ["O", 0.9889, 0.3086, 0.6727], ["O", 0.1714, 0.8317, 0.6229], ["O", 0.5057, 0.892, 0.9105], ["Ga", 0.8296, 0.8409, 0.9428], ["O", 0.2062, 0.625, 0.7083], ["Nb", 0.1844, 0.5156, 0.8994], ["Ga", 0.043, 0.354, 0.8416], ["Ga", 0.0035, 0.1831, 0.946], ["O", 0.6849, 0.4515, 0.7201], ["O", 0.3213, 0.2405, 0.8561], ["O", 0.8441, 0.1933, 0.9635], ["Nb", 0.3151, 0.5735, 0.7255], ["O", 0.6522, 0.3825, 0.8586], ["O", 0.8471, 0.6845, 0.9651], ["O", 0.4994, 0.4786, 0.6249], ["Nb", 0.3716, 0.8485, 0.9389], ["O", 0.3344, 0.6892, 0.6266], ["O", 0.9277, 0.0591, 0.7289], ["Ga", 0.9985, 0.6658, 0.9468], ["O", 0.6544, 0.814, 0.6264], ["O", 0.9718, 0.4692, 0.6242], ["O", 0.9862, 0.8198, 0.674], ["O", 0.875, 0.5059, 0.9197], ["Ga", 0.3546, 0.8577, 0.6442], ["O", 0.7194, 0.1639, 0.8078], ["Ga", 0.1361, 0.9601, 0.6451], ["Nb", 0.8151, 0.0727, 0.7579], ["O", 0.4985, 0.8647, 0.6757], ["O", 0.8709, 0.3347, 0.8527], ["O", 0.0331, 0.4069, 0.8042], ["O", 0.4865, 0.9957, 0.9657], ["O", 0.5152, 0.5116, 0.8141], ["O", 0.4219, 0.0793, 0.9135], ["O", 0.8421, 0.6669, 0.6228], ["Nb", 0.844, 0.3185, 0.6496], ["O", 0.823, 0.1744, 0.6233], ["O", 0.9558, 0.8951, 0.8748], ["O", 0.8965, 0.0407, 0.9172], ["O", 0.8546, 0.6338, 0.8701], ["O", 0.6257, 0.9835, 0.738], ["O", 0.1324, 0.1122, 0.6755], ["Ga", 0.5236, 0.1142, 0.8186], ["O", 0.2842, 0.956, 0.6682], ["O", 0.4847, 0.0904, 0.8582], ["O", 0.9874, 0.4996, 0.9655], ["O", 0.6802, 0.6334, 0.6761], ["Ga", 0.4737, 0.2417, 0.9383], ["O", 0.1581, 0.3234, 0.9649], ["Nb", 0.0536, 0.7579, 0.8863], ["O", 0.9813, 0.1527, 0.8474], ["Ga", 0.3348, 0.1018, 0.8791], ["O", 0.9881, 0.0064, 0.9645], ["O", 0.2059, 0.4541, 0.8626], ["O", 0.5732, 0.5476, 0.758], ["Ga", 0.4898, 0.3134, 0.6385], ["O", 0.2072, 0.3972, 0.7481], ["Ga", 0.5289, 0.5501, 0.9238], ["Nb", 0.984, 0.9372, 0.7062], ["O", 0.8058, 0.4571, 0.6707], ["O", 0.5164, 0.3804, 0.912], ["Ga", 0.5837, 0.0663, 0.8889], ["O", 0.0134, 0.9975, 0.624], ["O", 0.3343, 0.1678, 0.965], ["O", 0.691, 0.9224, 0.7869], ["O", 0.7844, 0.4795, 0.7858], ["Ga", 0.817, 0.3366, 0.9423], ["Ga", 0.327, 0.0918, 0.696], ["Ga", 0.8422, 0.6383, 0.6599], ["O", 0.688, 0.0222, 0.8591], ["Ga", 0.5723, 0.0165, 0.7019], ["O", 0.8509, 0.7728, 0.7278], ["Ga", 0.8334, 0.3485, 0.7936], ["Nb", 0.7831, 0.0141, 0.828], ["O", 0.3896, 0.7075, 0.7557], ["O", 0.3238, 0.1581, 0.6232], ["O", 0.0046, 0.8072, 0.9213], ["O", 0.8777, 0.2744, 0.7572], ["O", 0.5505, 0.573, 0.8699], ["O", 0.0451, 0.5725, 0.875]]}, "definitions": "The barrier for holes is the channel's valence edge less the insulator's, and that for electrons is the insulator's conduction edge less the channel's. By our own rule, the glass's valence edge passes over one filled level for every 20 anions, which in oxides usually puts it 0.2 to 0.7 eV under the highest, and with nitrogen can put it further. Its conduction edge passes over up to as many empty levels that are spread over fewer than ten atoms.", "run_times": ["r²SCAN and HSE06 on the channel's crystal (8 atoms): 8 s on 16 vCPUs (Intel Xeon).", "melt, quench and vibrations of the glass with PET-MAD, 6 runs (110 atoms): 2,118 to 2,703 s each on 4 vCPUs (AMD EPYC).", "r²SCAN relaxation of the glass in the DFT code, 6 runs (110 atoms): 186 to 774 s each on 16 vCPUs (AMD EPYC, Intel Xeon).", "levels of the glass in the DFT code, once with HSE06 and twice with dielectric-dependent PBE0, 6 runs (110 atoms): 382 to 676 s each on 16 vCPUs (AMD EPYC, Intel Xeon).", "melt and quench of the insulator on the channel with PET-MAD, 10 runs (284 atoms): 1,337 to 2,484 s each on 16 vCPUs (AMD EPYC).", "r²SCAN relaxation of the stack in the DFT code, 10 runs (380 atoms): 254 to 841 s each on 16 vCPUs (Intel Xeon)."]}